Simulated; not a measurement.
{"formula": "CuIn2", "space_group": "C2/c", "property": "optical response and colour of a metal", "method": {"name": "r²SCAN", "program": "dft", "known_error": "In our tests on 21 metals, its reflectance near 633 nm missed the measured one by 4 percentage points in the median, but by 19 to 28 in copper, TiN and AuAl₂, and in an earlier test by 38 in VN."}, "notes": ["The spectrum is that of independent particles, without local fields or spin–orbit coupling. The free electrons' damping isn't calculated, but taken as 0.1 eV. The transitions between bands are smeared by 0.1 eV, and their lifetimes, which would smooth peaks and dips, are left out.", "A reflectance is a flat surface's at normal incidence, and the colour is that of its mirror reflection in daylight. They and ε are means over polarisations. The film is free-standing and has that mean ε, and the sunlight is AM1.5G. The sphere is far smaller than the wavelength, and a value for a range is a mean over photon energy. The dip is the lowest clear local minimum from 390 to 750 nm, and its place is only rough.", "r²SCAN puts the filled d bands of Cu too high, so any transitions from them begin too low, in a true metal by some tenths of an eV.", "The lowest plasmon is taken as the first energy at which ε₁ rises through zero with an ε₂ under 2, or under 5 if that zero is sharp. The strongest peak of energy loss can lie far higher. Over 8 eV ε₁ often grazes zero, so the plasmon can be many eV wide, and another zero could have counted. Its energy hasn't been tested against measurement."], "structure": {"cell": {"a": 8.448, "b": 6.63, "c": 5.343, "beta": 128.41}, "sites": [["Cu", "4e", 0, 0.0001, 0.25], ["In", "8f", 0.1628, 0.3371, 0.1639]], "relaxed_in": "r²SCAN", "starting_structure": "a calculated one from the Alexandria database"}, "values": {"unscreened_plasma_energy_of_free_electrons_eV": 9.1, "least_unscreened_plasma_energy_over_polarisations_eV": 8.97, "polarisation_of_plasmon_and_onset": "none, as they are those of the mean ε", "lowest_plasmon_eV": 11.89, "interband_onset_eV": null, "reflectance_percent": {"450 nm": 81, "550 nm": 82, "633 nm": 79, "650 nm": 78}, "permittivity_at_633_nm": {"ε1": -29, "ε2": 30}, "dip_in_reflectance": {"wavelength_nm": 690, "reflectance_percent": 77}, "interband_ε2": {"0.5 eV": 57, "0.75 eV": 26, "1 eV": 25, "1.25 eV": 30, "1.5 eV": 31, "2 eV": 27, "3 eV": 8.4, "5 eV": 2.9}, "plasmonic_quality_−ε1/ε2_at_633_nm": 0.98, "colour_CIELAB": {"L*": 92, "a*": -2, "b*": 1, "C*": 2}, "sunlight_absorbed_by_an_opaque_piece_percent": 17, "daylight_through_a_10_nm_film_percent": 13, "width_of_hyperbolic_range_eV": 0.0, "absorption_of_a_small_sphere_in_water_um2_per_um3": {"400 to 700 nm": 7.2, "700 to 1350 nm": 2.2}, "mean_interband_ε2_from_800_to_2500_nm": 31}, "ground_state": {"method": "r²SCAN", "program": "dft", "energy_above_hull_meV_per_atom": 56, "magnetic_order": "none"}, "notes_on_the_results": {"notes": ["The free electrons' plasma energy is 9.10 eV (9.3 at 8° from c, 9.0 nearly perpendicular to the bc plane and 9.0 along b). With the transitions between bands, the lowest plasmon lies at 11.89 eV, where the mean ε₁ rises through zero and ε₂, with the free electrons' part, is 0.38.", "Up to 8 eV, the mean ε₂ of the transitions between bands has a local peak of 32 at 1.6 eV. It is already over 1 at 0.3 eV, the lowest energy that is looked at, so no onset is given. A clear window, in which it stays under 1 just above the plasmon, is looked for only where the plasmon lies under 5 eV.", "At 633 nm, depending on the polarisation, the reflectance runs from 78 to 81%, a contrast of 3 points.", "The absorption of a small sphere of it in water has no strong, clear peak between 0.5 and 5 eV, but rises to 104 μm² per μm³ by 5 eV. The sphere's plasmon needs ε₁ near −3.5 and a small ε₂.", "The remaining notes are on the crystal's structure and ground state.", "The crystal's structure is within 0.1 Å of space group I4/mcm.", "The crystal lies 56 meV per atom above another structure of this formula, one built by analogy with a form of AuIn₂, in space group Fm-3m."]}, "run_times": {"this_property": ["r²SCAN single point with independent-particle optics (6 atoms, 500 k-points, 250-point k-mesh for the optics, 82 bands, k·p interpolation between the k-points): 2.4 min on 4 vCPUs (Intel Xeon)."]}}